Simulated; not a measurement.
{"formula": "CsAgPdCl6", "space_group": "P312", "property": "band gap", "method": {"name": "HSE06, without phonons or spin–orbit coupling, but for the values that name the coupling", "program": "dft", "known_error": "We have no test on such crystals, and in our tests on nine compounds of Pd, Pt or Ir without moments, none an oxide, fluoride or chloride, HSE06 missed the measured gap by 0.3 eV on average, either way."}, "notes": ["HSE06's band edges were sought on its k-mesh, at points where the ground state's bands lie at or near their edges, and where its own levels pointed to a narrower gap. So a place that symmetry doesn't fix is usually taken from those bands, and is only rough.", "Coordinates of k are in the reciprocal axes of the conventional cell."], "values": {"band_gap_eV": 1.73, "gap_type": "indirect", "valence_top_at": "Γ", "conduction_bottom_at": "near k = (0.66, −0.33, 0.07)", "least_direct_gap_eV": 1.78, "least_direct_gap_at": "near k = (0.34, 0.32, 0.04)", "band_gap_with_spin_orbit_eV": 1.7}, "structure": {"cell": {"a": 6.677, "c": 7.408}, "sites": [["Cs", "1a", 0, 0, 0], ["Ag", "1d", "1/3", "2/3", 0.5], ["Pd", "1f", "2/3", "1/3", 0.5], ["Cl", "6l", 0.3884, 0.0423, 0.682]], "relaxed_in": "r²SCAN+rVV10", "starting_structure": "a calculated one from the Alexandria database"}, "ground_state": {"method": "r²SCAN+rVV10", "program": "dft", "energy_above_hull_meV_per_atom": 93, "band_gap_eV": 0.74, "magnetic_order": "none"}, "notes_on_the_results": {"notes": ["The gap with spin–orbit coupling is HSE06's, less the 0.03 eV that the coupling takes from the gap in r²SCAN on this structure."]}, "run_times": {"this_property": ["HSE06 single point with band energies (9 atoms, 4×4×4 k-mesh, bands at 4 k-points): 44 s on 16 vCPUs (Intel Xeon).", "r²SCAN single point, 2 runs (9 atoms): 12 s (48 k-points) and 24 s (150 k-points) on 4 vCPUs (Intel Xeon).", "r²SCAN single point with band energies, 3 runs (9 atoms, 96 k-points): from 22 s (bands at 16 k-points) to 40 s (bands at 66 k-points) on 4 vCPUs (Intel Xeon), summing to 99 s.", "r²SCAN+SOC single point with band energies (9 atoms, 4×4×4 k-mesh, with a search for the band edges over many further k-points): 26 s on 16 vCPUs (Intel Xeon).", "Together these used 28 vCPU-minutes.", "Of these, the runs added for a study of the band edges with spin–orbit coupling (methods run: r²SCAN, r²SCAN+SOC) used 16 vCPU-minutes.", "A calculation may also rest on runs that weren't added for it."]}}